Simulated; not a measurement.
{"subject": "InGaZnO₄ with Si on 4% of the In sites (4.9×10²⁰ cm⁻³)", "series": ["Dopants on 4% of the In sites of InGaZnO₄ (4.9×10²⁰ cm⁻³)", "Si on In in InGaZnO₄"], "host": {"name": "InGaZnO₄", "space_group": "R3m", "conventional_vectors_ang": {"a": [-1.655, 2.867, 0.0], "b": [3.311, 0.0, 0.0], "c": [0.0, 0.0, -25.765]}, "about": "Its lattice was relaxed beforehand in our DFT code, with r²SCAN. It's a crystal with its Ga and Zn in separate layers. Real IGZO has those mixed, and in transistors is mostly amorphous.", "conduction_edge_at": "Γ", "valence_edge_at": "0.33 of the way from Γ to Z"}, "cell": {"about": "One neutral dopant in a periodic cell with the undoped lattice, so the dopants form an ordered array, all of them substitutional, with no pairs, clusters or compensating defects. It doesn't show whether so much can be dissolved, or how much of it would be active in a real sample. In particular, one neutral dopant can't form a negative DX centre by taking another's electron.", "formula": "Zn25In24Ga25O100Si", "nearest_dopants_apart_ang": 12.8, "vectors_ang": [[0.0, -9.557, -8.588], [8.277, -4.779, 8.588], [-8.277, -4.779, 8.588]]}, "structure": {"method": "r²SCAN in VASP 6.6.1 (our patched build), on a k-mesh of 3×3×3, through Γ, with our own optimiser. PBEsol first relaxed 6 starts with no symmetry in a cell of 63 atoms: the dopant on its site, with its neighbours moved out or in, with a bond broken in either of two ways, and shaken. r²SCAN then relaxed the lowest few there, each with the symmetry that it nearly had, and the best once more with no symmetry and a bond stretched. The lowest, and up to three others that might be lower at this concentration, were then relaxed in this cell. A form with less symmetry is taken only if it's lower by about 0.03 eV. In r²SCAN, a dopant whose valence differs from the replaced atom's began with a moment, and unless one is given lost it, or was lower without it. A hybrid's own relaxation, which wasn't run, might trap a carrier that this leaves free.", "site": "In site, beside 6 O", "point_group": "3m", "keeps_the_site's_symmetry": true, "dopant's_move_ang": 0.01, "bonds_ang": ["O 1.851", "O 1.851", "O 1.851", "O 1.874", "O 1.874", "O 1.874"], "the_replaced_atom's_bonds_ang": ["O 2.185", "O 2.185", "O 2.185", "O 2.191", "O 2.191", "O 2.191"], "atoms_near_the_dopant_ang": ["Si 0.000 0.000 0.000", "O 0.000 -1.572 0.977", "O -1.362 0.786 0.977", "O 1.361 0.786 0.977", "O 1.368 -0.790 -1.008", "O -1.368 -0.790 -1.008", "O 0.000 1.579 -1.008", "O 0.000 0.000 -3.214", "In 3.245 -0.004 -0.010", "In -3.245 -0.004 -0.010", "In -1.625 -2.808 -0.010", "In 1.625 -2.808 -0.010", "In 1.619 2.812 -0.010", "In -1.619 2.812 -0.010", "Zn 0.000 -1.857 2.985", "Zn -1.608 0.929 2.985", "Zn 1.608 0.929 2.985", "Ga 1.620 -0.935 -3.028", "Ga -1.620 -0.935 -3.028", "Ga 0.000 1.870 -3.028", "O 0.000 0.000 3.648", "O 3.268 -1.887 1.042", "O -3.268 -1.887 1.042", "O 0.000 3.773 1.042", "O 0.000 -3.790 -1.033", "O 3.282 1.895 -1.033", "O -3.282 1.895 -1.033"]}, "lattice_strain": {"method": "r²SCAN in VASP 6.6.1 (our patched build): the doped cell's stress, less the undoped cell's and corrected for the plane waves' cutoff and the forces left on its atoms, over the host's stiffness. This is the strain that would free the cell, to first order, averaged over the dopant's orientations. It includes the free carriers' own effect. The bands below are at the undoped lattice, and the gap's further change is the undoped host's under this strain, in r²SCAN.", "known_error": "Against measured lattices, for 17 dopants in Si, Ge, diamond, GaAs, GaSb and two oxides, the median error in the strain over the dopants' density was 0.25 Å³, or 9%, with every sign right, which passed our check. In those oxides, Nb's in SrTiO₃ was 1% too large, and Sn's in In₂O₃ 37% too small. It has no layered host.", "mean_linear_strain_percent": -0.165, "by_axis_percent": {"across c": -0.261, "along c": 0.026}, "linear_strain_over_the_dopants'_density_ang3": -3.36, "gap's_further_change_eV": 0.014}, "bands": {"method": "Each method is a self-consistent run in VASP 6.6.1 (our patched build) on the structure above, with a Gaussian smearing of 0.08 eV and no spin–orbit coupling. Our own script unfolds its orbitals by projecting them on the host's Bloch states. A doped cell's band edge is where most of the weight of the host's edge state has gone, so the dopant's own states may lie in the gap beyond it. Where the dopant splits degenerate states, an edge or valley is the mean of those that fold onto one k-point of the cell. Changes are from the same cell with no dopant, and an edge's own shift is against the mean potential at the cores of the host's atoms beyond the dopant's neighbours. A share on an atom is that of the weight within all the atoms' spheres. Carriers count as free where over half of their orbital (or 35%, if that gives a whole number of them) lies on the host's few states nearest the edge, or nearly all on its nearest dozen, and the edge itself holds some. Two filled orbitals that share one such state evenly count as one. The plane waves reach 430 eV, with the PAW files Ga_d_GW, In_d_GW, O_GW, Si_GW and Zn_GW. The undoped host's Fermi surface for that many carriers comes from fine k-meshes of its primitive cell, in the same method, at 0 K, and gives the rigid bands' values. The unfolded band's shift and slope at one pair of k-points then give the values with the dopant, and those with the same carriers in a uniform background in its place. Those points lie away from the array's Bragg planes, on HSE06's surface for the nearest of 0.5, 1, 2 or 3 carriers in the cell. An ordered array also slows an orbital just by mixing in the host's states that it folds nearby, as a random alloy wouldn't. So the slope is divided by that which the same mixture of up to 14 of the nearest would have in the rigid bands. The Fermi level and the edges keep the array's repulsion between those states, except among nearly level ones, whose mean is taken. The optical mass is ne²/ε₀ωp², with ωp unscreened, so a measured plasma edge lies lower by about √ε∞. It has no enhancement by phonons. None of these functionals has the carriers' dynamical screening, which narrows a real doped crystal's gap, and only the hybrid has part of their exchange. The absorption edge is the lowest vertical transition that the carriers don't block, whether or not it's allowed, with no excitons or band tails. The band that holds no carriers is taken to shift as its edge does. The array folds host states near the conduction edge onto each other, and the dopant's self-consistent potential mixes them. The scattering potential is the root-mean-square matrix element between those that first become nearly level, about 0.80 eV from the edge and 0.50 Å⁻¹ apart, times the cell's volume. Where a second band is nearly level at the same wavevector, the mean includes the element with it too, which may be zero by symmetry. In the Born approximation the rate of scattering between them goes as its square. It isn't a mobility, and says nothing of scattering between other states. It's left out where the dopant mixes them strongly with further levels.", "known_error": "The masses missed our check against measured plasma energies: for 10 pairs of host and dopant, HSE06's median error was 32%, and the meta-GGAs' 19 to 34%. In HSE06, Mo in In₂O₃ got no mass, and counts as a miss. P in Ge was within 1%, Sn in In₂O₃ about 10% too light, C in GaAs 45% too heavy, and Nb in SrTiO₃ 65% too light. Two labs' masses for Al in ZnO themselves differ by a factor of 1.8. The rise of the absorption edge, or of the Fermi level over the valence edge, missed our check: for 10 donors in oxides and GaN, HSE06's was always above the measured one, by a median of 0.24 eV, or 82%, and the meta-GGAs' by 0.23 to 0.29 eV. It had the right order in 39 of the 41 pairs of one lab's samples that differ by over 0.05 eV. The gap's narrowing by carriers missed our check: for Si in β-Ga₂O₃ and Zn in GaAs, HSE06 gave only about 12% of that inferred from measurements, and the meta-GGAs about 5%. In our tests on F in ZnO and Al in Si, a cutoff of 620 eV with finer grids moved the meta-GGAs' change of gap, Fermi level and mass by at most 1%. For Al in 54 atoms of Si, a finer k-mesh moved HSE06's by 3%, 1% and under 1%. The array's shape matters. For 147 dopants in two shapes of cell, scaled to one concentration, r²SCAN's change of gap differed by a median of 0.012 eV (28% of it), and for one in ten by over 0.04 eV, or more than its own size. Between two shapes of cell, for 120 donors and acceptors in r²SCAN, the dopant's effect on the Fermi level differed by a median of 0.006 eV (2% of its depth), and for one in ten by over 0.04 eV (9%). Its effect on the mass differed by under 4% of the mass for nine in ten.", "r²SCAN, a meta-GGA": {"k_mesh": "3×3×3, through Γ", "spin": "It was run without spin.", "outcome": "Each dopant gives 1 free electron to the host's conduction band, or 4.9×10²⁰ cm⁻³.", "undoped_gap_eV": 1.749, "gap_change_eV": -0.049, "conduction_edge": {"shift_eV": -0.046, "weight_kept_percent": 99, "on_the_dopant_percent": 0.6}, "valence_edge": {"shift_eV": 0.003, "weight_kept_percent": 98, "on_the_dopant_percent": 0.0}, "free_electrons": {"with_the_dopant": {"fermi_level_above_the_conduction_edge_eV": 0.785, "fermi_level_above_the_valence_edge_eV": 2.485, "absorption_edge's_rise_eV": 0.739, "optical_mass_in_electron_masses": 0.357, "unscreened_plasma_energy_eV": 1.38}, "undoped_in_a_uniform_background": {"gap_change_eV": -0.001, "fermi_level_above_the_conduction_edge_eV": 0.789, "absorption_edge's_rise_eV": 0.791, "optical_mass_in_electron_masses": 0.353, "unscreened_plasma_energy_eV": 1.38}, "undoped_with_rigid_bands": {"fermi_level_above_the_conduction_edge_eV": 0.788, "absorption_edge's_rise_eV": 0.79, "optical_mass_in_electron_masses": 0.354, "optical_mass_by_axis": {"across c": 0.354, "along c": 0.354}, "unscreened_plasma_energy_eV": 1.38, "states_at_the_fermi_level_per_eV_cm3": 1.1e+21}}, "band_at_the_fermi_surface": {"slope_over_the_undoped_band's": 0.99, "with_only_the_seven_nearest_put_down_to_the_array": 0.99, "with_the_array's_own_slowing": 0.99, "weight_kept_percent": 98, "on_the_dopant_percent": 0.5, "on_the_replaced_atom_when_undoped_percent": 1.2}, "scattering_potential_for_electrons_eV_ang3": 26.0}, "TASK, a meta-GGA made for band gaps": {"k_mesh": "3×3×3, through Γ", "spin": "It was run without spin.", "outcome": "Each dopant gives 1 free electron to the host's conduction band, or 4.9×10²⁰ cm⁻³.", "undoped_gap_eV": 2.669, "gap_change_eV": -0.063, "conduction_edge": {"shift_eV": -0.068, "weight_kept_percent": 99, "on_the_dopant_percent": 0.5}, "valence_edge": {"shift_eV": -0.005, "weight_kept_percent": 99, "on_the_dopant_percent": 0.0}, "free_electrons": {"with_the_dopant": {"fermi_level_above_the_conduction_edge_eV": 0.711, "fermi_level_above_the_valence_edge_eV": 3.317, "absorption_edge's_rise_eV": 0.65, "optical_mass_in_electron_masses": 0.371, "unscreened_plasma_energy_eV": 1.35}, "undoped_in_a_uniform_background": {"gap_change_eV": -0.011, "fermi_level_above_the_conduction_edge_eV": 0.718, "absorption_edge's_rise_eV": 0.709, "optical_mass_in_electron_masses": 0.367, "unscreened_plasma_energy_eV": 1.36}, "undoped_with_rigid_bands": {"fermi_level_above_the_conduction_edge_eV": 0.714, "absorption_edge's_rise_eV": 0.716, "optical_mass_in_electron_masses": 0.369, "optical_mass_by_axis": {"across c": 0.366, "along c": 0.375}, "unscreened_plasma_energy_eV": 1.35, "states_at_the_fermi_level_per_eV_cm3": 1.2e+21}}, "band_at_the_fermi_surface": {"slope_over_the_undoped_band's": 0.99, "with_only_the_seven_nearest_put_down_to_the_array": 0.99, "with_the_array's_own_slowing": 0.99, "weight_kept_percent": 98, "on_the_dopant_percent": 0.5, "on_the_replaced_atom_when_undoped_percent": 1.1}, "scattering_potential_for_electrons_eV_ang3": 30.0}, "LAK, a meta-GGA made for gaps and bonding": {"k_mesh": "3×3×3, through Γ", "spin": "It was run without spin.", "outcome": "Each dopant gives 1 free electron to the host's conduction band, or 4.9×10²⁰ cm⁻³.", "undoped_gap_eV": 1.98, "gap_change_eV": -0.048, "conduction_edge": {"shift_eV": -0.046, "weight_kept_percent": 99, "on_the_dopant_percent": 0.6}, "valence_edge": {"shift_eV": 0.002, "weight_kept_percent": 99, "on_the_dopant_percent": 0.0}, "free_electrons": {"with_the_dopant": {"fermi_level_above_the_conduction_edge_eV": 0.759, "fermi_level_above_the_valence_edge_eV": 2.691, "absorption_edge's_rise_eV": 0.713, "optical_mass_in_electron_masses": 0.362, "unscreened_plasma_energy_eV": 1.37}, "undoped_in_a_uniform_background": {"gap_change_eV": 0.006, "fermi_level_above_the_conduction_edge_eV": 0.763, "absorption_edge's_rise_eV": 0.771, "optical_mass_in_electron_masses": 0.358, "unscreened_plasma_energy_eV": 1.37}, "undoped_with_rigid_bands": {"fermi_level_above_the_conduction_edge_eV": 0.762, "absorption_edge's_rise_eV": 0.764, "optical_mass_in_electron_masses": 0.359, "optical_mass_by_axis": {"across c": 0.357, "along c": 0.361}, "unscreened_plasma_energy_eV": 1.37, "states_at_the_fermi_level_per_eV_cm3": 1.2e+21}}, "band_at_the_fermi_surface": {"slope_over_the_undoped_band's": 0.99, "with_only_the_seven_nearest_put_down_to_the_array": 0.99, "with_the_array's_own_slowing": 0.99, "weight_kept_percent": 98, "on_the_dopant_percent": 0.5, "mostly_in_its_shell": "s", "on_the_replaced_atom_when_undoped_percent": 1.1}, "scattering_potential_for_electrons_eV_ang3": 29.0}, "no_result": {"HSE06": "It wasn't run in this cell."}, "agreement": "The methods agree on the number of free carriers. At the undoped lattice the gap narrows in r²SCAN, TASK and LAK. Against the rigid bands', the optical mass changes by no more than 8% in r²SCAN, TASK and LAK."}, "run_times": ["PBEsol relaxation of a doped cell in VASP, 6 runs (63 atoms): 283 to 642 s each on 8 vCPUs (AMD EPYC, Intel Xeon).", "r²SCAN relaxation of a doped cell in VASP, 7 runs (63 to 175 atoms): 1,121 to 14,270 s each on 32 vCPUs (AMD EPYC).", "r²SCAN bands of the doped cell in VASP (175 atoms): 5,903 s on 32 vCPUs (Intel Xeon).", "r²SCAN bands of the undoped cell in VASP (175 atoms): 2,347 s on 32 vCPUs (AMD EPYC).", "r²SCAN bands of the undoped cell with carriers in a uniform background in VASP (175 atoms): 4,016 s on 32 vCPUs (Intel Xeon).", "TASK bands of the doped cell in VASP (175 atoms): 11,595 s on 32 vCPUs (AMD EPYC).", "TASK bands of the undoped cell in VASP (175 atoms): 14,621 s on 32 vCPUs (AMD EPYC).", "TASK bands of the undoped cell with carriers in a uniform background in VASP (175 atoms): 7,512 s on 32 vCPUs (AMD EPYC).", "LAK bands of the doped cell in VASP (175 atoms): 4,808 s on 32 vCPUs (AMD EPYC).", "LAK bands of the undoped cell in VASP (175 atoms): 4,769 s on 32 vCPUs (AMD EPYC).", "LAK bands of the undoped cell with carriers in a uniform background in VASP (175 atoms): 3,983 s on 32 vCPUs (AMD EPYC).", "r²SCAN stress of the doped cell in VASP (175 atoms): 9,288 s on 32 vCPUs (Intel Xeon).", "r²SCAN stress of the undoped cell in VASP (175 atoms): 6,287 s on 32 vCPUs (AMD EPYC)."]}